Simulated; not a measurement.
{"formula": "YInF6", "space_group": "Fm-3m", "property": "point defect", "of": {"defect": "Y vacancy"}, "method": {"name": "r²SCAN supercell at one k-point, searched from several starting structures in PBEsol, corrected for its size, and set against HSE06's band edges", "program": "VASP 6.6.1, with our DFT code for the band edges and the permittivity, and pydefect 0.10.1 for the correction"}, "notes": ["Each charge's spin was chosen at a k-point that splits degenerate levels, and in PBEsol unless another came close there, so a higher one may be the true one. Only the nearest neighbours are listed, so longer bonds may be left out.", "The remaining notes are on the crystal's structure and ground state.", "The gap of a halide in r²SCAN is typically 25 to 35% too narrow, by our tests."], "caution": "Some of these results are doubtful; see the notes after them.", "structure": {"cell": {"a": 8.488}, "sites": [["Y", "4a", 0, 0, 0], ["In", "4b", 0.5, 0.5, 0.5], ["F", "24e", 0.2558, 0, 0]], "relaxed_in": "r²SCAN", "starting_structure": "a calculated one from the Alexandria database"}, "values": {"stable_charges": null, "transition_levels": null, "formation_energy_with_fermi_level_at_valence_band_top_eV": null, "formation_energy_with_fermi_level_in_mid_gap_eV": null}, "ground_state": {"method": "r²SCAN", "program": "our DFT code", "energy_above_hull_meV_per_atom": 53, "magnetic_order": "none"}, "notes_on_the_results": {"notes": ["Charges from +3 to −3 were calculated, in a supercell of 48 atoms whose images lie 10.4 Å apart. There, at one mean-value k-point, away from Γ, VASP relaxed 35 defect structures with PBEsol, and then, with r²SCAN, the best at each charge that the defect held. A relaxation stops, often at its first step in the second functional, once it is predicted to gain under 4 meV more in the first or 8 meV in the second, and that gain is counted. One that runs out of steps may have up to 50 meV left. The size correction (after Kumagai and Oba) uses a static permittivity of 5.5.", "The band edges are HSE06's, by our DFT code, 8.3 eV apart. Aligned by the mean electrostatic potential, HSE06's valence-band top lies 1.10 eV below r²SCAN's, and its conduction-band bottom 0.31 eV above r²SCAN's, whose gap is 6.89 eV with the supercell's settings. Unless it is said below, a deep level stays put while those edges move, so its depth changes by that edge's shift.", "The defect's levels aren't settled, since at a charge of +2 a run didn't finish or didn't settle.", "The study goes on without counting those runs of the defect, so none of the numbers below is settled. As the Fermi level rises through the gap, the defect's charge goes from +2 to +1, then 0, then −1, then −2, then −3. (+2/+1) lies 1.41 eV above the valence-band top and 6.89 eV below the conduction-band bottom. (+1/0) lies 2.57 eV above the valence-band top and 5.72 eV below the conduction-band bottom. (0/−1) lies 2.93 eV above the valence-band top and 5.36 eV below the conduction-band bottom. (−1/−2) lies 3.39 eV above the valence-band top and 4.90 eV below the conduction-band bottom. (−2/−3) lies 4.43 eV above the valence-band top and 3.87 eV below the conduction-band bottom.", "At a charge of −3, its 6 nearest F (at first 2.17 Å away) move about 0.1 Å outwards. At a charge of −2, with one unpaired electron and 98% of the atoms' spin on six F, its 6 nearest F (at first 2.17 Å away) move by under 0.05 Å on average. At a charge of −1, with two unpaired electrons and 96% of the atoms' spin on six F, its 6 nearest F (at first 2.17 Å away) move about 0.05 Å inwards. At a charge of 0, with one unpaired electron and 96% of the atoms' spin on six F, one F atom nearby moves 1.0 Å, and then has 1 F at 2.06 Å and 1 In at 2.17 Å, while 5 other F atoms move 0.8 to 1.0 Å. At a charge of +1, with four unpaired electrons and 99% of the atoms' spin on six F, one F atom nearby moves 2.5 Å, and then has 2 F at 1.92 Å, while one other F atom moves 2.5 Å.", "Formation energy, not settled: 5.00 eV with the Fermi level in mid-gap (2.99 eV at the valence-band top and −7.16 eV at the conduction-band bottom), under the conditions of growth that favour the defect most, with a chemical potential, counted from the element at 0 K, of −14.67 eV for Y, in equilibrium with F₂ gas at 1000 K and 1 bar and solid YF₃ from the Materials Project. Under the conditions that favour it least, it costs 7.90 eV more. Where the energy is below zero, the defect would form until it had moved the Fermi level. These energies put the crystal 53 meV per atom above its competing phases of other formulas, so it is taken as level with them, which narrows the chemical potentials' range or fixes them.", "At a charge of −3 the defect can capture a hole from the valence-band top, which frees 4.43 eV. Its luminescence isn't settled, since its levels aren't, so these numbers are only for information. The atoms then move, by 1.7 amu^½ Å in mass-weighted distance, and give 0.90 eV to phonons, so the emission peaks at 3.53 eV. Of that relaxation, 0.64 eV is the correction for the cell's size, mostly for the ions' polarisation beyond it. The motion and its forces are only those within the cell. By the forces that set off that motion, the phonons' mean energy is 55 meV, and so the Huang–Rhys factor is 16. That makes the band 0.53 eV wide at half its height in the cold, and 0.59 eV at 300 K. The two states' parabolas cross 3.5 eV up, which is the classical barrier to capture without light. Any error in HSE06's gap passes into these energies.", "At a charge of +2, +1 and −1 at least one starting structure didn't settle, or rearranged the whole cell, and is left out. At a charge of −1 or above, the vacancy's holes can bond the anions around it in many ways. So further starting structures brought those anions together, or moved one towards the empty site. The most promising new structures, if any, were also relaxed in r²SCAN, and count where it finds them clearly lower. A still lower one isn't ruled out. The spin isn't settled, since with three unpaired electrons the charge of 0 lies only about 0.03 eV higher than with one. Not every starting structure settled in the search for a distortion that traps a hole at a charge of −3, so a lower state at a charge of −2 may have been missed.", "These further numbers aren't settled. At a charge of −2 the search for a trapped hole found one that is bound by 5.71 eV, but without the hole that structure relaxes in PBEsol to 0.31 eV below the counted one at −3. The distortion that traps the hole costs 1.66 eV, so that its light would peak at 0.93 eV."], "on_the_method": {"known_error": "This sort of defect wasn't checked systematically, but donors' levels deeper than 0.1 eV were 0.4 eV from measured ones on average, and anion vacancies' 0.6 eV; formation energies were 0.5 eV off for Schottky and Frenkel pairs, nearly all in halides, and a like calculation of neutral oxygen vacancies was 0.8 eV off."}}, "run_times": {"this_property": ["Our DFT code, r²SCAN single point (8 atoms, 4×4×4 k-mesh): 7 s on 4 vCPUs (Intel Xeon).", "Our DFT code, HSE06 single point (8 atoms, 3×3×3 k-mesh): 4 s on 16 vCPUs (AMD EPYC).", "Our DFT code, r²SCAN single point with band energies (8 atoms, 5×5×5 k-mesh, bands at 4 k-points): 8 s on 4 vCPUs (Intel Xeon).", "Our DFT code, r²SCAN DFPT Γ-point phonons, permittivity and Born charges with their ground state (8 atoms, 4×4×4 k-mesh, further k-points of its own for the field's response): 26 s on 4 vCPUs (AMD EPYC).", "pydefect, finite-size charge corrections, 43 runs: 1 to 4 s each on 4 vCPUs, summing to 1.7 min.", "Its runs, timed or not, include those on the perfect crystal, and any on an element, but not those behind its hull of competing phases."]}}